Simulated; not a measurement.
{"material": "rutile TiO₂, as a (111) film at +2% biaxial strain", "wanted": "its permittivity, soft modes and gap, as a capacitor's dielectric", "series": ["rutile TiO₂, as a (hkl) film at +2% biaxial strain: the film's plane changes", "rutile TiO₂, as a (111) film under biaxial strain: the strain changes"], "method": "Plane-wave PAW DFT in VASP 6.6.1 (a patched build, r10), at 0 K and without spin, in a neutral periodic cell, Ti₈O₁₆. It has a cutoff of 600 eV, mostly the GW potentials, a correction for Pulay stress, and 16 k-points, moved a quarter of a step off Γ. The learned potential PET-MAD searched for distortions from 33 shaken starts, and PBEsol relaxed its lowest 3 minima and went on from the lowest. As that was polar, PBEsol also relaxed three starts with rutile's vibration at (½, ½, ¼) in place of the polar shift, and went on from one that ended lower. Each functional relaxed the atoms and the lattice itself, and went on downhill wherever a vibration at Γ was unstable, alone or with a strain, whose stiffness was taken from the learned potential. So only distortions with this cell's period were tried. The film is a bulk cell with no surfaces, which can stretch and shear out of its plane. Its strain is counted from the stress-free cell's lattice in the same functional, made tetragonal at its own volume, and is positive in tension. Force constants are by central differences: along all 69 directions in PBEsol, and along the soft and polar ones (12 in r²SCAN+rVV10 and 13 in the LDA) in the others, with PBEsol's between the rest. Optical permittivities and Born charges are by perturbation theory, which VASP doesn't have for meta-GGAs. So each permittivity that is labelled r²SCAN+rVV10 has that functional's structure and forces, but PBEsol's optical part and Born charges on that structure. For fields of 1 MV/cm, the atoms are relaxed at fixed strain under the field's forces on their zero-field Born charges, with the symmetry that the field leaves. Gaps are on a finer mesh through Γ. A hybrid's is for the r²SCAN+rVV10 structure, as PBEsol's gap there plus the hybrid's change from it on a coarse mesh. The dielectric-dependent hybrid is PBE0 with its share of exact exchange set to 1 over PBEsol's mean optical permittivity there.", "definitions": "Permittivities are relative and at fixed strain, for one domain with classical ions at 0 K, and have no part from moving walls, hopping defects or carriers. a, b and c are the conventional axes of the ideal rutile structure, as this cell deforms them. Where it shears them, values along a, b and c are along the three perpendicular directions that lie nearest to them. A mean is a third of the trace. A numerical range is for every force constant being 0.1 eV/Å² stiffer or softer, and a permittivity is given as over a value where a direction that carries a dipole is too flat to resolve. The permittivity between two fields is the change in electric displacement over the change in field, each applied to the relaxed cell. An axis's soft mode is the lowest transverse vibration that gives at least a tenth of the ions' permittivity along it, or else the one that gives most. Where several give about a tenth, a slight change in the forces can change which that is. Even with no strain, a film's plane can split equal vibrations, and so their share. A negative frequency is an imaginary one. A polar distortion is one that allows a polarisation which the ions on their ideal sites wouldn't, and may be only a dopant's off-centring. Shifts are from the nearest ideal sites, less the anions' mean shift. Their polarisation has no part from the electrons, and includes that of the atoms that move around a dopant or vacancy, which isn't ferroelectricity. Space groups hold within 0.012 Å, and coordinations are Hoppe's effective ones. A cell's framework is the bonds of the cations on Ti's sites, up to 1.3 times each one's mean length. The cell counts as its phase while it keeps most of the ideal framework's bonds, gains few others, and keeps roughly its shape, so it may be tilted, distorted, or rebuilt around a dopant.", "known_errors": ["Against measurements, where the first method is judged by marks that were set beforehand. In these checks alone, a cell with any polar distortion counts as having a 1/ε of 0, since none of the measured crystals is ferroelectric.", "1/ε of rutile, anatase, SnO₂ and GeO₂ at room temperature, in r²SCAN+rVV10, PBEsol and the LDA: 7 values are off by a mean 27%, 31% and 21%, or with signs −23%, −31% and −19% (mark 20%). That misses.", "1/ε of rutile, titanates and BaZrO₃ under 50 K, in r²SCAN+rVV10, PBEsol and the LDA: 6 values are off by a mean 32%, 49% and 31%, or with signs −27%, −49% and −2.7% (mark 20%). That misses.", "1/ε between undoped oxides or their axes, in r²SCAN+rVV10, PBEsol and the LDA: 20 changes are off by 23%, 24% and 26% of their mean size (mark 50%); the sign is right in 20, 20 and 20 of 20 (mark 80%). That passes. Scored again afterwards, with each polar cell's own permittivity: 20 changes are off by 24%, 26% and 26% of their mean size; the sign is right in 20, 19 and 20 of 20.", "Anatase's soft mode under strain, with no measurement on strained rutile, in r²SCAN+rVV10, PBEsol and the LDA: 3 changes are off by 113%, 121% and 62% of their mean size (mark 50%); the sign is right in 3, 3 and 3 of 3 (mark 100%). That misses.", "SrTiO₃'s permittivity between ±1 MV/cm at room temperature, from a fit that is probably extrapolated, and which of two directions in rutile a field lowers more, in r²SCAN+rVV10, PBEsol and the LDA: 1 value is off by 39%, 54% and 17%, or with signs 39%, 54% and 17% (mark 30%); the sign is right in 1, 1 and 1 of 1 (mark 100%). That misses.", "Undoped oxides' soft modes at room temperature, in r²SCAN+rVV10, PBEsol and the LDA: 11 values are off by a mean 17%, 27% and 15%, or with signs −14%, −27% and −9% (mark 15%). That misses.", "Lattice constants from rutile to RuO₂, IrO₂ and SnO₂, in r²SCAN+rVV10, PBEsol and the LDA: 6 changes are off by 10%, 17% and 16% of their mean size (mark 20%); the sign is right in 6, 6 and 6 of 6 (mark 100%). That passes.", "Undoped oxides' lattice constants at room temperature, in r²SCAN+rVV10, PBEsol and the LDA: 12 values are off by a mean 0.2%, 0.3% and 1.2%, or with signs −0.2%, −0.3% and −1.2% (mark 0.5%). That passes.", "Undoped oxides' optical permittivity, which for the first method is PBEsol's on its structure, in r²SCAN+rVV10, PBEsol and the LDA: 7 values are off by a mean 15%, 16% and 15%, or with signs 15%, 16% and 15% (mark 10%). That misses.", "Undoped oxides' gaps, mostly optical ones, in HSE06, the dielectric-dependent hybrid, r²SCAN+rVV10, PBEsol and the LDA: 18 values are off by a mean 8%, 6%, 29%, 42% and 40%, or with signs −2.6%, 3.0%, −29%, −42% and −40% (mark 10%); 11 changes are off by 38%, 20%, 38%, 48% and 43% of their mean size (mark 50%); the sign is right in 10, 11, 10, 9 and 10 of 11 (mark 80%). That passes.", "Undoped rutile TiO₂ is much too soft here. Its permittivity in r²SCAN+rVV10 is about 270 along a and 440 along c, against a measured 90 and 167 at room temperature, and 115 and 251 at 4 K (Samara and Peercy). So it probably turns polar too readily with strain or dopants. In PBEsol even the stress-free crystal distorts, by its vibration at (½, ½, ¼), which the real one doesn't.", "A ferroelectric cell's permittivity is that of one frozen domain. So a dopant or strain that makes it more polar can lower it here, and yet raise it at room temperature, by bringing the Curie point nearer. No such permittivity has a check against measurements.", "A finer k-mesh moved a soft mode's force constant by up to 0.1 eV/Å² in rutile, anatase and SrTiO₃, which is about 3% of a permittivity of 100, and 30% of one of 1,000. Equivalent axes can differ by as much. Four cases were repeated whole on finer meshes, which moved their gaps by under 1%.", "In the first 63 repeats in Quantum ESPRESSO, with other potentials, PBEsol's 1/ε differed by a median 3%. Soft crystals differed more: KTaO₃'s permittivity was about 330 here and 2,500 there, and BaO's 109 and 75.", "The learned potential slightly favours polar forms. Of the first 135 cells that were searched again from another seed, two ended lower, by 1 and 4 meV per formula unit. "], "doubts": ["Some of these results are doubtful; see the notes after them."], "static_permittivity_normal_to_the_film": {"r²SCAN+rVV10": 227, "PBEsol": 258, "LDA": 273}, "static_permittivity_along_a_b_c": {"r²SCAN+rVV10": [243, 243, 550], "PBEsol": [191, 191, 620], "LDA": [272, 272, 750]}, "mean_static_permittivity": {"r²SCAN+rVV10": 344, "PBEsol": 334, "LDA": 431}, "principal_static_permittivities": {"r²SCAN+rVV10": [155, 191, 690], "PBEsol": [132, 165, 710], "LDA": [161, 202, 930]}, "optical_permittivity_along_a_b_c": {"PBEsol on the r²SCAN+rVV10 structure": [7.0, 7.0, 8.7], "PBEsol": [6.84, 6.84, 8.59], "LDA": [7.14, 7.14, 8.83]}, "normal to the film": {"static_permittivity's_numerical_range": {"r²SCAN+rVV10": [212, 250], "PBEsol": [233, 299], "LDA": [248, 312]}, "permittivity_between_fields_of_±1_MV_per_cm": {"r²SCAN+rVV10": 237, "PBEsol": 341, "LDA": 251}, "polarisation_gained_in_each_field_uC_per_cm2": {"r²SCAN+rVV10": [20.92, 20.92], "PBEsol": [30.12, 30.12], "LDA": [22.09, 22.09]}, "energy_stored_in_each_field_J_per_cm3": {"r²SCAN+rVV10": [10.39, 10.39], "PBEsol": [14.04, 14.04], "LDA": [10.56, 10.56]}}, "soft_mode_along_a_b_c_per_cm": {"r²SCAN+rVV10": [73, 73, 73], "PBEsol": [77, 77, 64], "LDA": [68, 68, 68]}, "its_share_of_the_ions'_permittivity": {"r²SCAN+rVV10": [0.36, 0.36, 0.2], "PBEsol": [0.35, 0.35, 0.14], "LDA": [0.48, 0.48, 0.83]}, "the_cell's_lowest_and_highest_optical_vibration_per_cm": {"PBEsol": [32, 775]}, "gap_eV": {"r²SCAN+rVV10": 2.25, "PBEsol": 1.93, "LDA": 1.86, "HSE06": 3.44, "dielectric-dependent hybrid": 3.09}, "dielectric-dependent_hybrid's_share_of_exact_exchange": 0.132, "space_group": {"r²SCAN+rVV10": "C2, barely polar", "PBEsol": "C2, barely polar", "LDA": "C2/c"}, "a_b_c_A": {"r²SCAN+rVV10": [4.649, 4.649, 2.951], "PBEsol": [4.659, 4.659, 2.939], "LDA": [4.615, 4.615, 2.917]}, "angles_deg": {"r²SCAN+rVV10": [91.3, 91.3, 90.7], "PBEsol": [91.2, 91.2, 90.6], "LDA": [91.3, 91.3, 90.7]}, "volume_per_formula_unit_A3": {"r²SCAN+rVV10": 31.87, "PBEsol": 31.88, "LDA": 31.05}, "mean_polar_shift_of_Ti_along_a_b_c_A": {"r²SCAN+rVV10": [0.001, -0.001, 0.0], "PBEsol": [0.001, -0.001, 0.0], "LDA": [0.0, 0.0, 0.0]}, "polarisation_of_the_ions'_shifts_by_formal_charges_uC_per_cm2": {"r²SCAN+rVV10": 0.2, "PBEsol": 0.3, "LDA": 0.0}, "as_a_film": {"normal_along_a_b_c": [0.47, 0.47, 0.74], "mean_stress_in_the_plane_GPa": {"r²SCAN+rVV10": 6.9, "PBEsol": 6.2, "LDA": 7.4}, "energy_over_the_stress-free_cell_meV_per_formula_unit": {"r²SCAN+rVV10": 29.4, "PBEsol": 25.6, "LDA": 30.4}}, "what_explains_them_in_r²SCAN+rVV10": {"by_element": {"Ti": {"mean_bond_A": 1.959, "shortest_bond_A": 1.875, "coordination": 5.8, "largest_shift_A": 0.13, "mean_PBEsol_born_charge_along_a_b_c_e": [5.91, 5.91, 7.56]}, "O": {"largest_shift_A": 0.02, "mean_PBEsol_born_charge_along_a_b_c_e": [-2.95, -2.95, -3.78]}}, "framework's_bonds": {"ideal": 48, "lost": 0, "new": 0}, "valence_edge": {"over_the_mean_potential_at_the_oxygen_cores_eV": 122.73, "elements'_shares": {"O": 0.96}}, "conduction_edge": {"over_the_mean_potential_at_the_oxygen_cores_eV": 124.98, "elements'_shares": {"Ti": 0.96}}}, "changes": {"from": "rutile TiO₂, as a (111) film at 0% biaxial strain", "1000 over the static permittivity normal to the film": {"r²SCAN+rVV10": 1.6, "PBEsol": 2.2, "LDA": 0.0, "methods_agree_on_the_sign": "too close to tell"}, "1000 over the mean static permittivity": {"r²SCAN+rVV10": -0.2, "PBEsol": 0.9, "LDA": -1.8, "methods_agree_on_the_sign": "no"}, "the permittivity between fields of ±1 MV/cm normal to the film": {"r²SCAN+rVV10": -17.0, "PBEsol": 6.0, "LDA": 31.0, "methods_agree_on_the_sign": "no"}, "the gap, in eV": {"r²SCAN+rVV10": 0.04, "PBEsol": 0.06, "LDA": 0.02, "HSE06": 0.04, "dielectric-dependent hybrid": 0.09, "methods_agree_on_the_sign": "too close to tell"}}, "r²SCAN+rVV10_structure": {"cell_A": [[4.621, 4.621, -0.119], [4.676, -4.676, 0.0], [-4.594, 0.081, -5.841]], "fractional_positions": {"Ti": "0.3694 0.8916 0.7497; 0.1306 0.6419 0.2503; 0.8807 0.3586 0.7502; 0.2500 0.2694 0.5000; 0.6193 0.1084 0.2498; 0.9915 0.0003 0.0001; 0.7500 0.7304 0.5000; 0.5085 0.5002 0.9999", "O": "0.3755 0.1809 0.7509; 0.3751 0.5693 0.7505; 0.0569 0.7523 0.5029; 0.4431 0.7493 0.4971; 0.1249 0.3188 0.2495; 0.1245 0.9300 0.2491; 0.1929 0.4975 0.9966; 0.8759 0.0697 0.7509; 0.8749 0.6811 0.7504; 0.5568 0.2507 0.5032; 0.9432 0.2476 0.4968; 0.6251 0.4307 0.2496; 0.3071 0.0009 0.0034; 0.6933 0.9994 0.9973; 0.6241 0.8189 0.2491; 0.8067 0.5021 0.0027"}}, "notes_on_the_results": {"doubts": ["The functionals end in different space groups, which adds to their differences.", "In PBEsol a field of 1 MV/cm seems to switch the cell to another polarisation or form, which may even lie slightly lower, so the permittivity between the fields includes that jump, and may not be reversible."]}, "run_times": ["a search with the learned potential PET-MAD, 2 runs (24 atoms): 63 to 152 s each on 16 vCPUs (AMD EPYC).", "PBEsol relaxation in VASP, 13 runs (24 atoms): 251 to 1,252 s each on 16 vCPUs (AMD EPYC, Intel Xeon).", "PBEsol forces on displaced atoms in VASP, 21 runs (24 atoms): 512 to 1,219 s each on 16 vCPUs (AMD EPYC, Intel Xeon).", "r²SCAN+rVV10 relaxation in VASP, 2 runs (24 atoms): 1,342 to 1,492 s each on 16 vCPUs (AMD EPYC).", "PBEsol permittivity and Born charges by perturbation theory in VASP, 3 runs (24 atoms): 1,074 to 1,356 s each on 16 vCPUs (AMD EPYC, Intel Xeon).", "r²SCAN+rVV10 forces on displaced atoms in VASP, 8 runs (24 atoms): 730 to 986 s each on 16 vCPUs (AMD EPYC, Intel Xeon).", "r²SCAN+rVV10 relaxation under constant forces in VASP, 3 runs (24 atoms): 1,342 to 2,579 s each on 16 vCPUs (AMD EPYC, Intel Xeon).", "r²SCAN+rVV10 levels on a fine mesh in VASP (24 atoms): 619 s on 16 vCPUs (AMD EPYC).", "PBEsol relaxation under constant forces in VASP, 2 runs (24 atoms): 213 to 1,205 s each on 16 vCPUs (AMD EPYC).", "PBEsol levels on a fine mesh in VASP, 3 runs (24 atoms): 295 to 416 s each on 16 vCPUs (AMD EPYC).", "LDA relaxation in VASP, 2 runs (24 atoms): 765 to 877 s each on 16 vCPUs (AMD EPYC).", "LDA forces on displaced atoms in VASP, 4 runs (24 atoms): 193 to 619 s each on 16 vCPUs (AMD EPYC, Intel Xeon).", "LDA permittivity and Born charges by perturbation theory in VASP (24 atoms): 999 s on 16 vCPUs (Intel Xeon).", "LDA relaxation under constant forces in VASP (24 atoms): 909 s on 16 vCPUs (AMD EPYC).", "LDA levels on a fine mesh in VASP (24 atoms): 289 s on 16 vCPUs (AMD EPYC).", "HSE06 single point in VASP, 2 runs (24 atoms): 546 to 667 s each on 32 vCPUs (AMD EPYC).", "dielectric-dependent hybrid single point in VASP (24 atoms): 494 s on 32 vCPUs (Intel Xeon)."]}